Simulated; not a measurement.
{"formula": "RbTl2YCl6", "space_group": "R3", "property": "refractive index and optical absorption", "method": {"name": "r²SCAN with spin–orbit coupling, by independent particles, with the shift that would give HSE06's gap without the coupling, and without excitons, local fields or phonons", "program": "dft", "known_error": "In our tests it missed 15 measured gaps of compounds of Tl, Pb or Bi by 0.4 eV on average, mostly too low, and eight refractive indices were 4% too high."}, "notes": ["Each transition is smeared by 0.1 eV, which limits how well an onset is placed.", "In our tests on five halides of Tl or Pb, HSE06's gap with the coupling was 0.4 to 1.0 eV narrower than the measured one.", "The remaining notes are on the crystal's structure and ground state.", "The gap of a halide in r²SCAN+rVV10 is typically 25 to 35% too narrow, by our tests.", "With spin–orbit coupling a gap in r²SCAN+rVV10 is usually too narrow, so it needn't be nearer the real one than the gap without."], "caution": "The crystal's structure or ground state is in some doubt; see the notes after the results.", "structure": {"cell": {"a": 7.927, "c": 17.959}, "sites": [["Rb", "3a", 0, 0, 0], ["Tl", "3a", 0, 0, 0.2281], ["Tl", "3a", 0, 0, 0.7429], ["Y", "3a", 0, 0, 0.5152], ["Cl", "9b", 0.0063, 0.7433, 0.6084], ["Cl", "9b", 0.0793, 0.3603, 0.1065]], "relaxed_in": "r²SCAN+rVV10", "starting_structure": "a calculated one from the Alexandria database"}, "values": {"refractive_index_at_long_wavelengths": 1.8, "electronic_permittivity": 3.24, "refractive_index_at_589_nm": 1.84, "refractive_index_at_589_nm_by_polarisation": {"across c": 1.86, "along c": 1.82}, "birefringence_at_long_wavelengths": 0.031, "birefringence_at_589_nm": 0.035, "abbe_number": 26, "onset_of_direct_absorption_at_1_per_μm_eV": 4.99, "onset_above_band_gap_eV": 0.12, "onset_of_direct_absorption_at_10_per_μm_eV": 5.11, "direct_absorption_at_589_nm_per_μm": 0, "efficiency_of_an_ideal_solar_cell_0.5_μm_thick_by_direct_absorption_percent": 0.0}, "ground_state": {"method": "r²SCAN+rVV10", "program": "dft", "energy_above_hull_meV_per_atom": 52, "magnetic_order": "none"}, "notes_on_the_results": {"notes": ["Every transition is moved up by 0.60 eV, which without the coupling would make the least direct gap 5.43 eV, as in HSE06. The coupling narrows r²SCAN's least direct gap by 0.44 eV, to 4.39 eV, which the shift makes 4.99 eV. It narrows r²SCAN's band gap by 0.40 eV, and the same change turns the 5.28 eV in HSE06 into 4.88 eV.", "Up to 12 eV, the mean ε₂, smoothed by 0.1 eV, has 6 peaks, of which the lowest in energy and the most prominent are 2.8 at 5.4 eV, 5.2 at 7.3 eV, 3.2 at 9.2 eV and 3.3 at 9.9 eV.", "Without the coupling, by the same functional and shift, absorption would reach 1 per μm at 5.43 eV, which is 0.15 eV above its band gap of 5.28 eV; the index at 589 nm would be 1.83; the Abbe number would be 28.5; a film's efficiency would be 0.0%.", "The remaining notes are on the crystal's structure and ground state.", "The crystal's relaxation moved far from the starting structure."]}, "run_times": {"this_property": ["r²SCAN single point, 2 runs (10 atoms): 6 s (3×3×3 k-mesh) and 13 s (5×5×5 k-mesh) on 4 vCPUs (Intel Xeon).", "r²SCAN single point with band energies, 3 runs (10 atoms, 3×3×3 k-mesh): from 9 s (bands at 15 k-points) to 18 s (bands at 48 k-points) on 4 vCPUs (Intel Xeon), summing to 40 s.", "HSE06 single point with band energies (10 atoms, 3×3×3 k-mesh, bands at 3 k-points): 22 s on 16 vCPUs (Intel Xeon).", "r²SCAN+SOC single point with band energies (10 atoms, 3×3×3 k-mesh, with a search for the band edges over many further k-points): 6 s on 16 vCPUs (Intel Xeon).", "r²SCAN+SOC single point with independent-particle optics (10 atoms, 4×4×4 k-mesh, 12×12×12 k-mesh for the optics, 212 bands): 3.9 min on 16 vCPUs (AMD EPYC).", "r²SCAN single point with independent-particle optics (10 atoms, 4×4×4 k-mesh, 12×12×12 k-mesh for the optics, 106 bands): 95 s on 16 vCPUs (Intel Xeon).", "r²SCAN single point with independent-particle optics (10 atoms, 4×4×4 k-mesh, 106 bands, k·p interpolation between the k-points): 42 s on 4 vCPUs (Intel Xeon).", "Together these used 1.7 vCPU-hours."]}}